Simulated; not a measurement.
{"formula": "Hf4RuCu", "space_group": "P4/mmm", "property": "electric field gradients and quadrupole couplings", "method": {"name": "r²SCAN", "program": "dft", "known_error": "In our tests on 74 crystals, 83 quadrupole couplings of various elements lay typically 10% from the measured ones, and within 25% four times in five, though small ones can be far off."}, "notes": ["The gradients are for atoms at rest. Vzz is the tensor's principal value of largest size. A coupling is the size of eQVzz/h, for the isotope's tabulated quadrupole moment Q (Stone, IAEA, INDC(NDS)-0833, 2021). A site's number counts its element's sites in the structure's order.", "Spin–orbit coupling is left out, which can move the gradients at and beside Hf. In our tests it moved some heavy elements' by next to nothing, and Bi's in Bi₂Se₃ by over half."], "caution": "Some of these results are doubtful; see the notes after them.", "structure": {"cell": {"a": 3.206, "c": 10.831}, "sites": [["Hf", "2g", 0, 0, 0.3411], ["Hf", "2h", 0.5, 0.5, 0.1501], ["Ru", "1a", 0, 0, 0], ["Cu", "1d", 0.5, 0.5, 0.5]], "relaxed_in": "r²SCAN", "starting_structure": "a calculated one, made by putting other elements into a structure from the Materials Project or the Crystallography Open Database and relaxing it with the learned potential PET-OMat"}, "values": {"sites": {"Hf1": {"Vzz_1e21_V_per_m2": 5.04, "asymmetry": 0.0, "isotope": "177Hf", "quadrupole_coupling_size_MHz": 411, "highest_NQR_line_MHz": 88.0}, "Hf2": {"Vzz_1e21_V_per_m2": null}, "Ru": {"Vzz_1e21_V_per_m2": 1.12, "asymmetry": 0.0, "isotope": "101Ru", "quadrupole_coupling_size_MHz": 12.5, "highest_NQR_line_MHz": 3.74}, "Cu": {"Vzz_1e21_V_per_m2": -3.6, "asymmetry": 0.0, "Vzz_axis": "along c", "isotope": "63Cu", "quadrupole_coupling_size_MHz": 19.1, "highest_NQR_line_MHz": 9.57}}}, "ground_state": {"method": "r²SCAN", "program": "dft", "energy_above_hull_meV_per_atom": 48, "magnetic_order": "none"}, "notes_on_the_results": {"notes": ["In 10²¹ V/m², Vzz comes out as +0.67 (asymmetry 0.00) at Hf2. That isn't given as a value, since it changes much with the k-points.", "By Löwdin's projections, Cu's d orbitals hold 9.66 electrons, and dxy + dx²−y² − (dxz + dyz)/2 − dz² is −0.02, with z along the axis of Vzz. These counts move charge from anions to cations, so they compare only between sites with like neighbours, and to about 0.03 electron. A positive imbalance makes Vzz more positive, but uneven p orbitals, which aren't counted, often outweigh it.", "At Hf1 and Ru, a coarser mesh of k-points may change the gradient by up to a quarter, or by 0.04 × 10²¹ V/m² where it is small."]}, "run_times": {"this_property": ["r²SCAN single point with electric field gradients (6 atoms, 3,380 k-points): 17 s on 16 vCPUs (AMD EPYC).", "r²SCAN single point with electric field gradients (6 atoms, 1,568 k-points): 33 s on 4 vCPUs (AMD EPYC).", "r²SCAN single point (6 atoms, 768 k-points): 29 s on 4 vCPUs (AMD EPYC).", "Together these used 8.7 vCPU-minutes."]}}